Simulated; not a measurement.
{"formula": "CsAgCl3", "space_group": "I4/mmm", "property": "Seebeck coefficient against doping and temperature", "of": {"carriers": "electrons"}, "method": {"name": "Boltzmann equation at a constant relaxation time, on HSE06's bands with spin–orbit coupling, as our own script fitted them to its levels and r²SCAN's", "program": "The DFT code and BoltzTraP2 26.3.1", "known_error": "In our tests on five undoped semimetals at 300 K, it had the wrong sign in two, and missed the measured coefficients by 8 to 79 μV/K, while it gave another, Fe₂VAl, a false gap of about 1 eV. In later tests with the DFT code on ScAs and WSi₂, whose bands overlap by over 1 eV, it had the right signs, and missed their small coefficients by up to 7 μV/K. Our only test on a doped crystal whose bands overlap by over 0.1 eV in r²SCAN was Cu₃SbSe₄, which is really a semiconductor, and there it missed measured coefficients by up to 370 μV/K."}, "notes": ["Each mass is that of one parabolic band with as many electrons and the same conductivity or Seebeck coefficient. Those are of the electrons alone, and count the undoped crystal's own among them.", "The values without an axis are for grains of all orientations side by side.", "While one sign of carrier conducts, the coefficient depends on how the relaxation time changes with energy, and not on its length. The second set of values has scattering in proportion to the density of states, which in doped crystals missed measurements by more, nearly always falling short, and sometimes had the wrong sign. Among undoped semimetals it had the measured sign in CoSi, NbP, NbAs, TaAs and ScAs, but on r²SCAN's bands not in Fe₂VAl.", "Doping only moves the Fermi level in the static crystal's bands, which is crude at 10²¹ per cm³. Phonon drag and polarons are left out, and whether the crystal can be so doped or so heated isn't calculated."], "caution": "Some of these results are doubtful; see the notes after them.", "values": {"net_doping_per_cm3": [1e+18, 1e+19, 1e+20, 1e+21], "seebeck_coefficient_microvolt_per_K": {"300 K": [-5, -5, -5, -9], "600 K": [-10, -10, -11, -13], "900 K": [-11, -11, -12, -13]}, "seebeck_coefficient_with_scattering_by_density_of_states_microvolt_per_K": {"300 K": [17, 17, 17, 18], "600 K": [31, 31, 31, 28], "900 K": [37, 37, 38, 38]}, "seebeck_coefficient_by_axis_microvolt_per_K": {"a": {"300 K": [-8, -8, -8, -11], "600 K": [-15, -15, -15, -15], "900 K": [-18, -18, -18, -15]}, "c": {"300 K": [7, 6, 6, -3], "600 K": [11, 11, 10, -4], "900 K": [14, 14, 12, -2]}}, "conductivity_over_relaxation_time_1e18_per_ohm_m_s": {"300 K": [100, 100, 100, 120], "600 K": [100, 100, 100, 120], "900 K": [100, 100, 100, 110]}, "conductivity_over_relaxation_time_by_axis_1e18_per_ohm_m_s": {"a": {"300 K": [120, 120, 130, 150], "600 K": [120, 120, 130, 150], "900 K": [120, 120, 130, 140]}, "c": {"300 K": [58, 58, 57, 55], "600 K": [60, 59, 59, 57], "900 K": [62, 61, 61, 59]}}, "undoped_seebeck_coefficient_microvolt_per_K": {"300 K": -5, "600 K": -10, "900 K": -11}, "undoped_seebeck_coefficient_with_scattering_by_density_of_states_microvolt_per_K": {"300 K": 17, "600 K": 31, "900 K": 37}, "undoped_seebeck_coefficient_by_axis_microvolt_per_K": {"a": {"300 K": -8, "600 K": -15, "900 K": -18}, "c": {"300 K": 7, "600 K": 11, "900 K": 14}}, "undoped_conductivity_over_relaxation_time_1e18_per_ohm_m_s": {"300 K": 100, "600 K": 100, "900 K": 100}, "undoped_conductivity_over_relaxation_time_by_axis_1e18_per_ohm_m_s": {"a": {"300 K": 120, "600 K": 120, "900 K": 120}, "c": {"300 K": 58, "600 K": 60, "900 K": 62}}, "undoped_carriers_of_each_sign_per_cm3": {"300 K": 6e+20, "600 K": 6.2e+20, "900 K": 6.6e+20}, "fermi_level_above_the_conduction_band_bottom_eV": {"300 K": [0.35, 0.35, 0.37, 0.49], "600 K": [0.34, 0.34, 0.36, 0.48], "900 K": [0.32, 0.33, 0.34, 0.47]}, "conductivity_mass_in_electron_masses": {"300 K": [0.31, 0.32, 0.33, 0.47], "600 K": [0.33, 0.33, 0.35, 0.49], "900 K": [0.37, 0.37, 0.38, 0.52]}, "seebeck_mass_in_electron_masses": {"300 K": [0.57, 0.58, 0.6, 0.91], "600 K": [0.62, 0.62, 0.64, 0.76], "900 K": [0.64, 0.64, 0.65, 0.68]}, "highest_power_factor_over_relaxation_time_1e10_W_per_m_K2_s": {"300 K": 1.1, "600 K": 2.0, "900 K": 2.1}, "doping_at_that_power_factor_per_cm3": {"300 K": 1e+21, "600 K": 9e+20, "900 K": 7e+20}, "seebeck_coefficient_at_that_power_factor_microvolt_per_K": {"300 K": -9, "600 K": -13, "900 K": -14}, "overlap_of_these_bands_eV": 0.93}, "structure": {"cell": {"a": 7.201, "c": 10.354}, "sites": [["Cs", "4d", 0, 0.5, 0.25], ["Ag", "2a", 0, 0, 0], ["Ag", "2b", 0, 0, 0.5], ["Cl", "4e", 0, 0, 0.2354], ["Cl", "8h", 0.2575, 0.2575, 0]], "relaxed_in": "r²SCAN+rVV10", "starting_structure": "a measured one from the Crystallography Open Database"}, "ground_state": {"method": "r²SCAN+rVV10", "program": "dft", "energy_above_hull_meV_per_atom": 0, "magnetic_order": "none"}, "notes_on_the_results": {"notes": ["The bands are r²SCAN's, corrected by a fit to HSE06's own levels at 39 k-points. Near the edges the fit misses a point that is left out of it by about 5 meV, on average.", "The bands have an overlap of 0.93 eV, against an overlap of 0.88 eV in r²SCAN with spin–orbit coupling. A narrow gap or an overlap can change much with the method, and these results with it. HSE06 was made self-consistent on a thin k-mesh, which can widen a narrow gap by about 0.05 eV.", "Within 0.3 eV of their bottom, the conduction bands have minima at the zone-boundary point k = (0.5, 0, 0.5) (4 valleys) and at a point near k = (0.57, 0, 0.01) (4 valleys, 0.10 eV higher). Here k is in the reciprocal axes of the conventional cell. Valleys with a barrier of under 15 meV between them count as one.", "BoltzTraP2 interpolated the bands from 612 k-points that symmetry leaves distinct, and misses further points in and around the overlap by about 2 meV.", "If the real crystal has a gap, even HSE06 may leave it too narrow or closed, since the structure was relaxed without one, which can move the bonds that set it.", "The undoped crystal's own electrons and holes change the coefficient by 10 μV/K or more up to 10²¹ per cm³ at 300 K, up to 10²¹ at 600 K and up to 10²¹ at 900 K, and the second set's often at heavier doping and lower temperature too. Those values hang on the overlap, and on giving electrons and holes the same relaxation time.", "The undoped values hang on the overlap, and the coefficient above all on the assumption that electrons and holes have the same relaxation time. At 300, 600 and 900 K the two sets disagree even in its sign, so the bands alone don't settle it.", "The highest power factor is sought among the dopings of 10¹⁷ to 10²¹ per cm³ that give the coefficient the carriers' own sign, and leave the Fermi level within 0.5 eV of the overlap. At 300 K it is still rising at one of those limits. At 300, 600 and 900 K its coefficient is under 100 μV/K in size, so the carriers' own conduction of heat would leave a poor thermoelectric.", "The remaining notes are on the crystal's structure and ground state.", "Only estimates put some other structures of this formula higher, so one may still be lower. They rest on stored DFT results in the DFT code's r²SCAN, shifted by a fit to the scale of the DFT code's r²SCAN+rVV10. Only the shift depends on structures that a learned potential relaxed.", "By the formula's charges, there are holes on its Ag or its anions, which r²SCAN+rVV10 may spread too far. So the real crystal may have moments or a gap, as most other salts with such holes do in our calculations."]}, "run_times": {"this_property": ["r²SCAN single point, 2 runs (10 atoms): 8 s (75 k-points) and 22 s (7×7×7 k-mesh) on 4 vCPUs (AMD EPYC).", "r²SCAN single point with band energies (10 atoms, 200 k-points, bands at 94 k-points): 9 s on 16 vCPUs (AMD EPYC).", "r²SCAN+SOC single point with band energies, 10 runs (10 atoms, 200 k-points): from 10 s (bands at 5 k-points) to 42 s (bands at 129 k-points) on 16 vCPUs (AMD EPYC), summing to 4.4 min.", "Gaussian-process model of a hybrid's correction to the bands, 3 runs: 1 to 2 s each on 4 vCPUs (AMD EPYC), summing to 4 s.", "HSE06+SOC single point with band energies, 2 runs (10 atoms, 16 k-points, light settings): 63 s (bands at 15 k-points) and 73 s (bands at 19 k-points) on 16 vCPUs (AMD EPYC).", "BoltzTraP2, band interpolation and Boltzmann transport (10 atoms, 7 bands, 612 irreducible k-points): 12 s on 4 vCPUs (AMD EPYC).", "BoltzTraP2, band interpolation and search for valleys (10 atoms, 7 bands, 612 irreducible k-points): 10 s on 4 vCPUs (AMD EPYC).", "Together these used 1.9 vCPU-hours."]}}